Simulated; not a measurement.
{"formula": "MoN", "space_group": "P6_3/mmc", "property": "dilute substitutional solute", "of": {"solute": "Sn"}, "method": {"name": "r²SCAN supercell, relaxed in a fixed cell and corrected for its strain", "program": "dft", "known_error": "In pure non-magnetic metals, plain r²SCAN missed 22 measured heats of solution by 0.13 eV on average and up to 0.5, 32 changes of volume by 0.6 Å³ and up to 3.8, with transition metals' the worst, and 18 bindings with a vacancy by 0.07 eV and up to 0.2, and all three heats at saturation were 0.3 to 0.7 eV too high; no compound was checked."}, "notes": ["One atom of Sn took the place of one of Mo or N in a supercell of 96 atoms that repeats every 9.9 Å, and the atoms were relaxed in the fixed cell. Each of three unlike sites was calculated.", "No site between the atoms was calculated. Each relaxation kept its starting symmetry, so a lower form with less would have been missed. Zero-point motion and the entropy of vibrations are left out.", "An element's sites are numbered in the order in which the structure lists them."], "caution": "Some of these results are doubtful; see the notes after them.", "values": {"replaces": "Mo", "site": ["Mo", "2a", 0, 0, 0], "heat_of_solution_from_its_element_eV": 3.8, "chemical_potential_of_the_replaced_atom_for_that_heat_from_its_element_eV": 0.0, "heat_of_solution_at_saturation_eV": 3.8, "change_of_volume_Å3_per_solute_atom": 7.8}, "structure": {"cell": {"a": 2.846, "c": 11.392}, "sites": [["Mo", "2a", 0, 0, 0], ["Mo", "2b", 0, 0, 0.25], ["N", "4f", "1/3", "2/3", 0.1302]], "relaxed_in": "r²SCAN", "starting_structure": "a calculated one from the Materials Project"}, "ground_state": {"method": "r²SCAN", "program": "dft", "energy_above_hull_meV_per_atom": 47, "magnetic_order": "none"}, "notes_on_the_results": {"notes": ["Its heat of solution on Mo1 is 3.80 eV, counted from grey Sn (space group Fd-3m). That is for the growth of the host that favours the solute most, with a chemical potential, counted from the element at 0 K, of 0.00 eV for Mo, in equilibrium with solid Mo₅N₆ (structure by analogy). It would be 4.46 eV on Mo2 and 7.78 eV on N, in the growth that favours each. None of the compounds of Sn that were calculated would form first in that growth, so the heat at saturation is the same. The higher that is, the less dissolves. The host lies 47 meV per atom above its competing phases, which set the chemical potentials. Its own atoms' are on average that much higher, and one element's may be several times that, which would shift the heats. r²SCAN puts grey tin about 0.1 eV too low beside the metal, which raises a heat that is counted from it.", "Relaxing moves the nearest atoms: 6 N by 0.13 Å outwards on average. By the cell's stress and the host's bulk modulus, each atom of Sn would swell the crystal by 7.8 Å³, or 78% of a mean atom's volume. For the fixed cell's strain, 0.05 eV has been taken off its energy there. For so large a misfit, larger cells changed the heats by up to 0.2 eV in our tests. No moment was put on the solute.", "The remaining notes are on the crystal's structure and ground state.", "Another structure of this formula, a measured one (COD 1532798) in space group P6_3mc, lies 14 meV per atom below the crystal."]}, "run_times": {"this_property": ["Choice of a supercell: 2 s on 16 vCPUs (Intel Xeon).", "r²SCAN single point, 3 runs (8 atoms, 2,160 k-points): 9 to 11 s each on 4 vCPUs (AMD EPYC), summing to 30 s.", "r²SCAN single point, 6 runs (96 atoms): from 48 s (3×3×3 k-mesh, spin-polarised) to 2.9 min (180 k-points) on 16 vCPUs, summing to 11 min.", "r²SCAN relaxation in a fixed cell, 6 runs (96 atoms, 3×3×3 k-mesh): from 33 s (4 steps) to 1.8 min (7 steps) on 16 vCPUs (AMD EPYC), summing to 7.0 min.", "Together these used 4.8 vCPU-hours.", "Its runs, timed or not, include those on the perfect crystal, but not any shared ones behind its elements' energies and its competing phases."]}}